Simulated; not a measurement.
{"formula": "Sc2O3", "space_group": "Ia-3", "property": "a dopant's or impurity's charge states, levels and formation energy", "of": {"defect": "interstitial Na"}, "series": ["Guests between the atoms in Sc2O3 (Ia-3)", "Na between the atoms in different crystals"], "results": {"r²SCAN": {"method": {"name": "r²SCAN supercell at one k-point, searched from several starting structures in PBEsol, corrected for its size, and set against HSE06's band edges, with the energies of the states that are stable or nearly so from a larger supercell of 160 atoms", "program": "VASP 6.6.1 for the supercells and the alignment of the band edges, and our DFT code for the host's permittivities, gap in HSE06 and competing phases, with our own scripts for the search, the relaxations and the size correction", "known_error": "As it's run here, against 10 measured levels of interstitials (all in Si or Ge), this method was 0.08 eV off on average, or 7% of the gap (18% at worst), where guessing mid-gap is 27% off. Any that it didn't find in the gap (2) count as at its edge. That passed our mark. The tests of the method as it's run here weren't blind: the calculation, and our rules for which values count, were refined after results on those cases had been seen, though nothing was fitted to them. Formation energies were checked only for 8 interstitial 3d metals in Si, and were 0.43 eV (16%) from measured ones on average, and mostly too low.", "formation_energies": "They are VASP's, all shifted by under 0.01 eV, which is our DFT code's difference from it on single points at a charge of +1, each with its own elements. That is because VASP's PAW files here are lighter."}, "values": {"host_band_gap_in_HSE06_eV": 5.69, "stable_charges": [1, 0], "further_charges_may_be_stable": true, "transition_levels": [{"charges": "+1/0", "above_valence_band_eV": 4.92, "below_conduction_band_eV": 0.77}], "formation_energy_with_fermi_level_at_valence_band_top_eV": {"+1": -1.87, "0": 3.05}, "formation_energy_with_fermi_level_in_mid_gap_eV": 0.98, "growth_for_these_energies": {"favours_the_defect": "most", "chemical_potentials_from_elements_at_0_K_eV": {"Na": 0.0}, "in_equilibrium_with": ["elemental Na"]}, "unpaired_electrons": {"+1": 0, "0": 1}}, "bader_charges": {"method": "Bader's partition of r²SCAN's density in our DFT code, on VASP's structures and spins, in units of e. They are usually much smaller than formal charges.", "by_the_cell's_charge": {"+1": {"guest": 0.82, "nearest_neighbours": [{"element": "Sc", "count": 4, "mean_charge": 2.06, "in_the_perfect_crystal": 2.1}, {"element": "O", "count": 6, "mean_charge": -1.42, "in_the_perfect_crystal": -1.4}]}, "0": {"guest": 0.82, "nearest_neighbours": [{"element": "Sc", "count": 4, "mean_charge": 1.98, "in_the_perfect_crystal": 2.1}, {"element": "O", "count": 6, "mean_charge": -1.42, "in_the_perfect_crystal": -1.4}]}, "−1": {"guest": 0.82, "nearest_neighbours": [{"element": "Sc", "count": 4, "mean_charge": 1.9, "in_the_perfect_crystal": 2.1}, {"element": "O", "count": 6, "mean_charge": -1.43, "in_the_perfect_crystal": -1.4}]}}}, "second_code": {"method": "Our DFT code repeated the stable states in r²SCAN as single points on VASP's structures and spins, with its own PAW files and its own energies of the elements. It then searched each for a lower electronic state, with the spin free and the atoms held. The structures, the band edges, any change in a larger supercell and any hydrogen-like estimate are taken from the first calculation, so those aren't checked.", "levels_above_valence_band": {"(+1/0)": {"VASP_eV": 4.92, "dft_eV": 4.91, "difference_as_percent_of_the_gap": -0.1}}, "formation_energy_from_the_elements_in_mid_gap": {"VASP_eV": 0.97, "dft_eV": 0.97, "difference_as_percent": 0.2}, "search_by_charge": {"+1": "It found no state more than 0.05 eV lower.", "0": "It found no state more than 0.05 eV lower.", "−1": "It found no state more than 0.05 eV lower."}}}, "HSE06": {"method": {"name": "HSE06 supercell at one k-point, with the atoms relaxed from where r²SCAN left them after a search in PBEsol, and corrected for its size, with r²SCAN's changes of energy in a larger supercell of 160 atoms", "program": "Our DFT code, after the semilocal runs in VASP 6.6.1, with our own scripts for the search, the relaxations and the size correction", "known_error": "As it's run here, against 9 measured levels of interstitials (all in Si or Ge), this method was 0.13 eV off on average, or 12% of the gap (28% at worst), where guessing mid-gap is 26% off. Any that it didn't find in the gap (2) count as at its edge. That missed our pass mark, since it lacked over a fifth of the levels. It gave no value for 1 more. The tests of the method as it's run here weren't blind: the calculation, and our rules for which values count, were refined after results on those cases had been seen, though nothing was fitted to them."}, "values": {"host_band_gap_eV": 5.71, "stable_charges": [1, 0], "further_charges_may_be_stable": true, "transition_levels": [{"charges": "+1/0", "above_valence_band_eV": 5.11, "below_conduction_band_eV": 0.6}], "capture_of_a_carrier": {"charge_before": 0, "captures": "hole", "zero_phonon_line_eV": 5.11, "relaxation_energy_eV": 1.11, "mean_phonon_energy_meV": 61, "huang_rhys_factor": 18.1, "classical_barrier_to_nonradiative_capture_eV": 3.62, "emission_peak_if_radiative_eV": 4.0, "emission_width_at_300_K_eV": 0.67}}}, "DD-RSH-CAM": {"method": {"name": "DD-RSH-CAM supercell at one k-point, with the atoms relaxed from where r²SCAN left them after a search in PBEsol, and corrected for its size, with r²SCAN's changes of energy in a larger supercell of 160 atoms", "program": "Our DFT code, after the semilocal runs in VASP 6.6.1, with our own scripts for the search, the relaxations and the size correction", "known_error": "As it's run here, against 9 measured levels of interstitials (all in Si or Ge), this method was 0.23 eV off on average, or 20% of the gap (54% at worst), and mostly too high, where guessing mid-gap is 26% off. Any that it didn't find in the gap (2) count as at its edge. That missed our pass mark, since it lacked over a fifth of the levels. It gave no value for 1 more. The tests of the method as it's run here weren't blind: the calculation, and our rules for which values count, were refined after results on those cases had been seen, though nothing was fitted to them."}, "values": {"host_band_gap_eV": 7.28, "stable_charges": [1, 0], "further_charges_may_be_stable": true, "transition_levels": [{"charges": "+1/0", "above_valence_band_eV": 6.09, "below_conduction_band_eV": 1.18}], "capture_of_a_carrier": {"charge_before": 0, "captures": "hole", "zero_phonon_line_eV": 6.09, "relaxation_energy_eV": 1.23, "mean_phonon_energy_meV": 63, "huang_rhys_factor": 19.7, "classical_barrier_to_nonradiative_capture_eV": 4.79, "emission_peak_if_radiative_eV": 4.86, "emission_width_at_300_K_eV": 0.72}}}}, "formation_energy_from_the_elements_in_mid_gap": {"about": "The guest comes from its element at 0 K, and any atom that it replaces returns to its own, so no compound limits their chemical potentials. The Fermi level is in the middle of HSE06's gap, and each method has its own lowest charge there. The elements have r²SCAN's structures and magnetic orders in each method, but for weak moments and moves worth under 0.05 eV, and any change that r²SCAN found in a larger supercell is added in each. Unless it's noted otherwise, the r²SCAN and rev-vdW-DF2 values are VASP's, shifted by our DFT code's difference from it on single points in r²SCAN. The HSE06 value comes from the same code and supercells as its levels, with no dispersion forces. The rev-vdW-DF2 value comes from single points in VASP on r²SCAN's structures and spins, at each charge within 0.5 eV of the lowest in r²SCAN. HSE06's and rev-vdW-DF2's formation energies haven't been checked against measurements.", "r²SCAN": {"program": "VASP, shifted towards our DFT code", "charge": 1, "energy_eV": 0.97}, "HSE06": {"program": "our DFT code", "charge": 1, "energy_eV": 1.17, "by_charge_with_fermi_level_at_valence_band_top_eV": {"+1": -1.69, "0": 3.42}}, "rev-vdW-DF2": {"program": "VASP, shifted towards our DFT code", "charge": 1, "energy_eV": 1.17}, "agreement": {"on_the_sign": "they agree", "spread_eV": 0.2, "spread_as_percent_of_the_mean_size": 18}}, "explaining_quantities": {"about": "These are for the first supercell, and the charges that came out stable, except those whose energy is only an estimate. Each functional relaxes from the last one's structure, and stops once it's predicted to gain under 8 meV more (16 in r²SCAN, after its first step), so distances may be a few hundredths of an Å off its own minimum, or still the last one's. One k-point can split bonds that should be equal, by as much as 6% for a soft centre in a narrow gap, and so a splitting of that size doesn't show a real distortion. A guest's move off its site may be false too. Orbitals are Kohn–Sham ones at the supercell's one k-point, which misses the band edges, and count from that functional's own valence-band top with no correction for the cell's charge, so they aren't transition levels. The nearest atoms needn't all be bonded.", "host_band_edges_on_r²SCAN's_structure_with_the_mean_potentials_aligned": {"r²SCAN": {"valence_band_top_eV": 0.0, "conduction_band_bottom_eV": 4.45}, "HSE06": {"valence_band_top_eV": -0.68, "conduction_band_bottom_eV": 5.02}}, "host_static_permittivity_in_r²SCAN_principal_values": [15.6, 15.6, 15.6], "r²SCAN": {"moments_and_shares": "within VASP's atomic spheres", "by_charge": {"+1": {"no_atom_moved_in_this_functional": true, "nearest_atoms_Å": {"O": [2.2, 2.2, 2.21, 2.23, 2.23, 2.23], "Sc": [2.5, 2.5, 2.5, 2.51]}, "largest_move_of_a_host_atom_Å": 0.29, "the_cell's_moment_μB": 0, "highest_filled_orbital": {"eV": -0.1, "percent_on_the_guest": 0}, "lowest_empty_orbital": {"eV": 4.59, "percent_on_the_guest": 0}}, "0": {"nearest_atoms_Å": {"O": [2.18, 2.19, 2.19, 2.28, 2.28, 2.28], "Sc": [2.53, 2.53, 2.53, 2.54]}, "largest_move_of_a_host_atom_Å": 0.46, "the_cell's_moment_μB": 1, "moment_on_the_guest_μB": 0.0, "highest_filled_orbital": {"eV": 3.62, "percent_on_the_guest": 0}, "lowest_empty_orbital": {"eV": 4.6, "percent_on_the_guest": 0}}, "-1": {"is_settled": false, "nearest_atoms_Å": {"O": [2.18, 2.18, 2.18, 2.29, 2.29, 2.29], "Sc": [2.55, 2.55, 2.55, 2.57]}, "largest_move_of_a_host_atom_Å": 0.55, "the_cell's_moment_μB": 0, "highest_filled_orbital": {"eV": 3.77, "percent_on_the_guest": 0}, "lowest_empty_orbital": {"eV": 4.62, "percent_on_the_guest": 0}}}}, "HSE06": {"moments_and_shares": "Hirshfeld's and Voronoi's, in our DFT code", "by_charge": {"+1": {"nearest_atoms_Å": {"O": [2.22, 2.22, 2.22, 2.25, 2.25, 2.25], "Sc": [2.49, 2.49, 2.49, 2.5]}, "largest_move_of_a_host_atom_Å": 0.28, "the_cell's_moment_μB": 0, "highest_filled_orbital": {"eV": -0.12, "percent_on_the_guest": 0}, "lowest_empty_orbital": {"eV": 5.87, "percent_on_the_guest": 0}}, "0": {"nearest_atoms_Å": {"O": [2.19, 2.19, 2.19, 2.29, 2.29, 2.29], "Sc": [2.54, 2.54, 2.54, 2.54]}, "largest_move_of_a_host_atom_Å": 0.48, "the_cell's_moment_μB": 1, "moment_on_the_guest_μB": 0.01, "highest_filled_orbital": {"eV": 4.21, "percent_on_the_guest": 1}, "lowest_empty_orbital": {"eV": 5.87, "percent_on_the_guest": 0}}, "-1": {"is_settled": false, "nearest_atoms_Å": {"O": [2.19, 2.19, 2.19, 2.3, 2.3, 2.3], "Sc": [2.56, 2.56, 2.56, 2.57]}, "largest_move_of_a_host_atom_Å": 0.55, "the_cell's_moment_μB": 0, "highest_filled_orbital": {"eV": 4.28, "percent_on_the_guest": 1}, "lowest_empty_orbital": {"eV": 5.89, "percent_on_the_guest": 0}}}}, "DD-RSH-CAM": {"moments_and_shares": "Hirshfeld's and Voronoi's, in our DFT code", "by_charge": {"+1": {"nearest_atoms_Å": {"O": [2.21, 2.21, 2.22, 2.25, 2.25, 2.25], "Sc": [2.49, 2.49, 2.49, 2.49]}, "largest_move_of_a_host_atom_Å": 0.26, "the_cell's_moment_μB": 0, "highest_filled_orbital": {"eV": -0.12, "percent_on_the_guest": 0}, "lowest_empty_orbital": {"eV": 7.4, "percent_on_the_guest": 1}}, "0": {"nearest_atoms_Å": {"O": [2.19, 2.19, 2.19, 2.3, 2.3, 2.3], "Sc": [2.54, 2.54, 2.54, 2.54]}, "largest_move_of_a_host_atom_Å": 0.48, "the_cell's_moment_μB": 1, "moment_on_the_guest_μB": 0.01, "highest_filled_orbital": {"eV": 4.72, "percent_on_the_guest": 1}, "lowest_empty_orbital": {"eV": 7.36, "percent_on_the_guest": 1}}, "-1": {"is_settled": false, "nearest_atoms_Å": {"O": [2.18, 2.18, 2.18, 2.31, 2.31, 2.31], "Sc": [2.56, 2.56, 2.56, 2.56]}, "largest_move_of_a_host_atom_Å": 0.55, "the_cell's_moment_μB": 0, "highest_filled_orbital": {"eV": 4.83, "percent_on_the_guest": 1}, "lowest_empty_orbital": {"eV": 7.44, "percent_on_the_guest": 0}}, "-2": {"is_settled": false, "nearest_atoms_Å": {"O": [2.19, 2.19, 2.19, 2.29, 2.29, 2.29], "Sc": [2.56, 2.58, 2.58, 2.58]}, "largest_move_of_a_host_atom_Å": 0.55, "the_cell's_moment_μB": 1, "moment_on_the_guest_μB": 0.0, "highest_filled_orbital": {"eV": 4.87, "percent_on_the_guest": 0}, "lowest_empty_orbital": {"eV": 7.39, "percent_on_the_guest": 0}}}}}, "structure": {"host": {"relaxed_in": "r²SCAN", "relaxed_by": "our DFT code", "cell": {"a": 9.834}, "sites": [["Sc", "8a", 0, 0, 0], ["Sc", "24d", 0.2859, 0, 0.25], ["O", "48e", 0.0955, 0.1415, 0.6312]], "starting_structure": "a measured one from the Crystallography Open Database"}, "defect_in_r²SCAN": {"supercell_vectors_Å": [[0.0, 0.0, -9.834], [0.0, 9.834, 0.0], [9.834, 0.0, 0.0]], "the_16_nearest_atoms_from_the_guest_by_charge_Å": {"+1": [["O", -2.2, 0.08, 0.0], ["O", 0.09, 0.0, -2.2], ["O", 0.01, -2.2, 0.09], ["O", -0.34, 2.21, 0.02], ["O", 2.21, 0.01, -0.33], ["O", 0.02, -0.33, 2.21], ["Sc", -1.39, 1.27, 1.63], ["Sc", 1.28, 1.63, -1.4], ["Sc", 1.63, -1.4, 1.27], ["Sc", -1.45, -1.45, -1.45], ["O", 2.35, 2.71, 0.08], ["O", 2.71, 0.07, 2.35], ["O", 0.08, 2.35, 2.71], ["O", -2.6, -0.35, -2.7], ["O", -0.34, -2.71, -2.6], ["O", -2.7, -2.6, -0.34]], "0": [["O", 0.18, 0.08, -2.17], ["O", -2.18, 0.18, 0.09], ["O", 0.08, -2.18, 0.18], ["O", -0.24, 2.26, 0.1], ["O", 2.26, 0.1, -0.24], ["O", 0.1, -0.24, 2.27], ["Sc", 1.35, 1.69, -1.31], ["Sc", 1.69, -1.31, 1.36], ["Sc", -1.31, 1.35, 1.69], ["Sc", -1.47, -1.47, -1.46], ["O", -2.53, -0.18, -2.65], ["O", -0.18, -2.66, -2.53], ["O", -2.66, -2.53, -0.18], ["O", 2.43, 2.79, 0.16], ["O", 2.79, 0.15, 2.44], ["O", 0.15, 2.43, 2.8]], "-1, not settled": [["O", 0.23, 0.12, -2.16], ["O", -2.17, 0.23, 0.13], ["O", 0.12, -2.17, 0.23], ["O", -0.19, 2.28, 0.13], ["O", 2.28, 0.13, -0.19], ["O", 0.13, -0.19, 2.28], ["Sc", 1.39, 1.72, -1.28], ["Sc", 1.71, -1.28, 1.39], ["Sc", -1.28, 1.39, 1.72], ["Sc", -1.48, -1.48, -1.48], ["O", -0.13, -2.63, -2.49], ["O", -2.49, -0.13, -2.63], ["O", -2.63, -2.49, -0.13], ["Sc", -1.15, 1.29, -3.28], ["Sc", 1.29, -3.29, -1.14], ["Sc", -3.29, -1.15, 1.29]]}}}, "notes": {"on all the methods": ["Charges from +1 to −3 were calculated, in a supercell of 80 atoms whose images lie 9.8 Å apart. There, at one mean-value k-point, away from Γ, VASP relaxed 61 defect structures with PBEsol, and then, with r²SCAN, the best at each charge that the defect held. A relaxation stops, often at its first step in the second functional, once it is predicted to gain under 4 meV more in the first or 8 meV in the second (16 after its first step), and that gain is counted. One that runs out of steps may have up to 50 meV left. The size correction (after Kumagai and Oba) uses a static permittivity of 15.6. Of the structures in PBEsol, 48 began from random places, at charges of +1, 0, −1 and −2, and 20 of these came to no usable end. Where PBEsol left other forms near the best there, the lowest few were relaxed in r²SCAN too. That stage found no clearly lower state that is counted.", "Only its likeliest places and some random ones were calculated, so a lower one may have been missed.", "A guest that takes a host atom's site, and leaves that atom between the others, can count as this defect too, but the search often misses such forms. The values aren't compared with those of the two as separate defects, which may cost less.", "Only the nearest neighbours are listed, so longer bonds may be left out.", "Every value leaves out spin–orbit coupling, which in r²SCAN hardly changes the host's gap.", "The host was relaxed with its symmetry kept. On a coarser k-mesh that both codes took, VASP's gap with the supercell's PAW files differs from our DFT code's in HSE06 by −0.010 eV (−0.2%), and in DD-RSH-CAM by +0.015 eV (+0.2%).", "DD-RSH-CAM's share of exact exchange comes from the electronic permittivity in r²SCAN, and wasn't made self-consistent. Fitted to the screening in the random-phase approximation on r²SCAN's bands, its inverse range is 1.45 Å⁻¹.", "The search can still miss a lower structure. In 91 settled defects of a random sample, twelve further random starting structures at each charge that they held lowered the least energy at some Fermi level by over 0.1 eV in 11, in r²SCAN's first supercell. The median of those falls was 0.4 eV (17% of the gap), and the largest 1.9 eV. Counting unstable charges too, 27 of 424 states fell by over 0.1 eV. This record's values include no such further random structures.", "To scale any error here, 0.1 eV is 1.8% of this crystal's gap in HSE06. The tests and other runs of ours that the methods' notes cite mostly used earlier builds of the programs."], "on r²SCAN": ["Aligned by the mean electrostatic potential, HSE06's valence-band top lies 0.68 eV below r²SCAN's, and its conduction-band bottom 0.57 eV above r²SCAN's, whose gap is 4.45 eV with the supercell's settings. Unless it is said below, a deep level stays put while those edges move, so its depth changes by that edge's shift.", "With r²SCAN, VASP also relaxed the states that are stable or nearly so in a larger supercell, of 160 atoms whose images lie 13.9 Å apart, and corrected them likewise. That changed their energies by −0.01 eV at +1, +0.02 eV at 0, 0.00 eV at 0 with the electron trapped and +0.10 eV at −1. The results include those changes, while the structures and the relaxation that follows a capture are the first cell's. Any other charge takes the change of the nearest one that was repeated without a trapped carrier. Counting from the valence-band top, the first cell alone gave (+1/0) at 4.88 eV; (0/−1) at 5.08 eV. Not all of that is settled.", "At a charge of +1, it has 6 O at 2.20 to 2.23 Å and 4 Sc at 2.50 Å. At a charge of 0, with one unpaired electron and 44% of the atoms' spin on one Sc, it has 6 O at 2.18 to 2.28 Å and 4 Sc at 2.53 Å. At a charge of −1, it has 6 O at 2.18 to 2.29 Å and 4 Sc at 2.56 Å.", "Of that relaxation, 0.23 eV is the correction for the cell's size, mostly for the ions' polarisation beyond it. The motion and its forces are only those within the cell. By the forces that set off that motion, the phonons' mean energy is 60 meV, and so the Huang–Rhys factor is 18. That makes the band 0.60 eV wide at half its height in the cold, and 0.66 eV at 300 K. The two states' parabolas cross 3.4 eV up, which is the classical barrier to capture without light. Any error in HSE06's gap passes into these energies. Stiff modes rule the phonons' mean energy, so the Huang–Rhys factor is a lower bound. The hole is taken from its band's edge, though by this method it first traps itself in this crystal, by 0.43 eV, which would lower the zero-phonon line by as much. In our tests of an earlier version of this method in GaN, emission peaks were 0.15 to 0.9 eV too low, or 4 to 26% of its gap.", "At a charge of −1 the defect has more electrons than its kind usually holds. The extra electrons may be trapped on the host's atoms beside it, and no run shows whether they would be lower if trapped far away.", "A charge more negative than 0 would be unusual for this defect, and isn't counted. Whether a charge more negative than 0 is stable isn't known, since that turns on an energy that this method can't give.", "These numbers aren't settled, and are only for information. With the Fermi level at the valence-band top, the formation energy came out at 8.21 eV at a charge of −1 and 14.27 eV at −2. Counted from the valence-band top, the runs put the level (0/−1) at 5.16 eV.", "With the Fermi level less than 1.87 eV above the valence-band top its energy is below zero, so it would form until it had pushed the Fermi level back.", "HSE06 often makes so wide a gap too narrow, by a few tenths of an eV or, in the widest, by over 2 eV, so levels may lie further from one edge or both than is given, and one just inside the true gap may be missed. The edges' error also passes into the formation energies of charged states, and of those with a shallow or localised carrier.", "The chemical potentials rest on energies at 0 K in r²SCAN, by our DFT code, of the elements, the host and any competing phases, each relaxed within its symmetry and searched for lower magnetic states in small cells. Those phases were picked from lists of known and predicted crystals by earlier calculations and learned potentials' estimates, so one may have been missed. Unmeasured cells that seem to be only the host with a little of the guest weren't counted.", "Between the charges +1 and 0 this Na's Bader charge changes by only 0.01 e, so the carriers that make that difference probably lie mostly on the host's atoms.", "Between the charges 0 and −1 this Na's Bader charge changes by only 0.01 e, so the carriers that make that difference probably lie mostly on the host's atoms."], "on HSE06": ["Our DFT code then relaxed the perfect cell and five of the defect's structures in HSE06, on the same lattice. The perfect cell's atoms moved by up to 0.01 Å, which gained 0.01 eV, and the defect's structures were given the same moves beforehand. The valence-band top and the gap of 5.71 eV are HSE06's by our DFT code for the crystal's own cell, whose atoms were relaxed likewise, but on a k-mesh and with its symmetry kept. That widened the gap by 0.02 eV.", "The study in r²SCAN has these doubts. A charge more negative than 0 would be unusual for this defect, and isn't counted. Whether a charge more negative than 0 is stable isn't known, since that turns on an energy that this method can't give. The hybrid started only from its structures, so a level beside a charge of −1 isn't settled here either.", "At each structure's end our DFT code searched for a lower electronic state, with the net spin free. The atoms were held in that search, so it can miss a state that is lower only once they have moved. For the states that count it found none more than 0.03 eV lower.", "With r²SCAN, VASP also relaxed the states that are stable or nearly so in a larger supercell, of 160 atoms whose images lie 13.9 Å apart, and corrected them likewise. That changed their energies by −0.01 eV at +1, +0.02 eV at 0 and +0.10 eV at −1. HSE06 wasn't run in that cell, and its energies at those charges are given the same changes. Any other charge takes the change of the nearest one that was repeated without a trapped carrier. Where its own electron is spread and not trapped, that state takes the change of the one without it.", "As the Fermi level rises through the gap, the defect's charge seems to go from +1 to 0, then −1. (+1/0) lies 5.11 eV above the valence-band top and 0.60 eV below the conduction-band bottom. (0/−1) isn't settled, and came out 5.29 eV above the valence-band top and 0.42 eV below the conduction-band bottom.", "Not all of that study's levels are settled.", "At a charge of +1, it has 6 O at 2.22 to 2.25 Å and 4 Sc at 2.49 Å. At a charge of 0, with one unpaired electron and 38% of the atoms' spin on one Sc, it has 6 O at 2.19 to 2.29 Å and 4 Sc at 2.54 Å. At a charge of −1, it has 6 O at 2.19 to 2.30 Å and 4 Sc at 2.56 Å.", "The defect's own relaxation in HSE06 gained 0.01 eV at +1, 0.03 eV at 0, 0.03 eV at −1 and 0.02 eV at −2.", "At a charge of 0 the defect can capture a hole from the valence-band top, which frees 5.11 eV. The atoms then move, by 2.2 amu^½ Å in mass-weighted distance, and give 1.11 eV to phonons, so the emission peaks at 4.00 eV. Of that relaxation, 0.23 eV is the correction for the cell's size, mostly for the ions' polarisation beyond it. The motion and its forces are only those within the cell. By the forces that set off that motion, the phonons' mean energy is 61 meV, and so the Huang–Rhys factor is 18. That makes the band 0.61 eV wide at half its height in the cold, and 0.67 eV at 300 K. The two states' parabolas cross 3.6 eV up, which is the classical barrier to capture without light. Any error in HSE06's gap passes into these energies. Stiff modes rule the phonons' mean energy, so the Huang–Rhys factor is a lower bound. This hybrid's light, as it's calculated here, wasn't checked against measurement.", "At a charge of −1 the defect has more electrons than its kind usually holds. The extra electrons may be trapped on the host's atoms beside it, and no run shows whether they would be lower if trapped far away.", "HSE06 often makes so wide a gap too narrow, by a few tenths of an eV or, in the widest, by over 2 eV, so levels may lie further from one edge or both than is given, and one just inside the true gap may be missed."], "on DD-RSH-CAM": ["Our DFT code then relaxed the perfect cell and five of the defect's structures in DD-RSH-CAM, on the same lattice. The perfect cell's atoms moved by up to 0.01 Å, which gained 0.05 eV, and the defect's structures were given the same moves beforehand. The valence-band top and the gap of 7.28 eV are DD-RSH-CAM's by our DFT code for the crystal's own cell, whose atoms were relaxed likewise, but on a k-mesh and with its symmetry kept. That widened the gap by 0.05 eV. DD-RSH-CAM's share of exact exchange falls from 100% at short range to 24% at long range, which is the inverse of the crystal's electronic permittivity, and is half way between at 0.3 Å.", "The study in r²SCAN has these doubts. A charge more negative than 0 would be unusual for this defect, and isn't counted. Whether a charge more negative than 0 is stable isn't known, since that turns on an energy that this method can't give. The hybrid started only from its structures, so a level beside a charge of −1 isn't settled here either.", "A charge of −2 isn't counted, since its last carriers may belong to the host, and stay near the defect only in so small a cell. But it may be a real state of the defect.", "At each structure's end our DFT code searched for a lower electronic state, with the net spin free. The atoms were held in that search, so it can miss a state that is lower only once they have moved. For the states that count it found none more than 0.03 eV lower.", "With r²SCAN, VASP also relaxed the states that are stable or nearly so in a larger supercell, of 160 atoms whose images lie 13.9 Å apart, and corrected them likewise. That changed their energies by −0.01 eV at +1, +0.02 eV at 0 and +0.10 eV at −1. DD-RSH-CAM wasn't run in that cell, and its energies at those charges are given the same changes. Any other charge takes the change of the nearest one that was repeated without a trapped carrier. Where its own electron is spread and not trapped, that state takes the change of the one without it.", "As the Fermi level rises through the gap, the defect's charge seems to go from +1 to 0, then −1, then −2. (+1/0) lies 6.09 eV above the valence-band top and 1.18 eV below the conduction-band bottom. (0/−1) isn't settled, and came out 6.28 eV above the valence-band top and 1.00 eV below the conduction-band bottom. (−1/−2) isn't settled, and came out 6.55 eV above the valence-band top and 0.72 eV below the conduction-band bottom.", "That puts (+1/0) 0.77 eV and (0/−1) 0.53 eV below HSE06's conduction-band bottom. Not all of that study's levels are settled.", "At a charge of +1, it has 6 O at 2.21 to 2.25 Å and 4 Sc at 2.49 Å. At a charge of 0, with one unpaired electron and 38% of the atoms' spin on one Sc, it has 6 O at 2.19 to 2.30 Å and 4 Sc at 2.54 Å. At a charge of −1, it has 6 O at 2.18 to 2.31 Å and 4 Sc at 2.56 Å. At a charge of −2, with one unpaired electron and 70% of the atoms' spin on four Sc, it has 6 O at 2.19 to 2.29 Å and 4 Sc at 2.57 Å.", "The defect's own relaxation in DD-RSH-CAM gained 0.01 eV at +1, 0.04 eV at 0, 0.04 eV at −1 and 0.69 eV at −2.", "At a charge of 0 the defect can capture a hole from the valence-band top, which frees 6.09 eV. The atoms then move, by 2.3 amu^½ Å in mass-weighted distance, and give 1.23 eV to phonons, so the emission peaks at 4.86 eV. Of that relaxation, 0.23 eV is the correction for the cell's size, mostly for the ions' polarisation beyond it. The motion and its forces are only those within the cell. By the forces that set off that motion, the phonons' mean energy is 63 meV, and so the Huang–Rhys factor is 20. That makes the band 0.65 eV wide at half its height in the cold, and 0.72 eV at 300 K. The two states' parabolas cross 4.8 eV up, which is the classical barrier to capture without light. Any error in DD-RSH-CAM's gap passes into these energies. Stiff modes rule the phonons' mean energy, so the Huang–Rhys factor is a lower bound. This hybrid's light, as it's calculated here, wasn't checked against measurement.", "At a charge of −1 or −2 the defect has more electrons than its kind usually holds. The extra electrons may be trapped on the host's atoms beside it, and no run shows whether they would be lower if trapped far away.", "In our tests on oxides of Zn, Cd or main-group metals, DD-RSH-CAM's gap was usually wider than the measured one, in nine of them by 0.7 eV on average. So this gap may be too wide, and levels may lie nearer one edge or both than is given."]}, "run_times": ["HSE06 single point, with a search for lower states, in our DFT code, 2 runs (80 to 81 atoms): 196 to 394 s each on 8 vCPUs (AMD EPYC, Intel Xeon).", "HSE06 relaxation, with a search for lower states, in our DFT code, 6 runs (80 to 81 atoms): 1,005 to 5,926 s each on 8 vCPUs (Intel Xeon).", "HSE06 band edges of the host in our DFT code (40 atoms): 44 s on 16 vCPUs (AMD EPYC).", "HSE06 relaxation of the host's own cell in our DFT code (40 atoms): 368 s on 8 vCPUs (Intel Xeon).", "HSE06 band edges of the host in our DFT code (40 atoms): 79 s on 8 vCPUs (AMD EPYC).", "DD-RSH-CAM single point, with a search for lower states, in our DFT code, 2 runs (80 to 81 atoms): 263 to 882 s each on 8 vCPUs (AMD EPYC, Intel Xeon).", "DD-RSH-CAM relaxation, with a search for lower states, in our DFT code, 6 runs (80 to 81 atoms): 429 to 7,038 s each on 8 vCPUs (AMD EPYC, Intel Xeon).", "DD-RSH-CAM band edges of the host in our DFT code, 2 runs (40 atoms): 67 to 193 s each on 16 vCPUs (AMD EPYC, Intel Xeon).", "DD-RSH-CAM relaxation of the host's own cell in our DFT code (40 atoms): 847 s on 8 vCPUs (Intel Xeon).", "HSE06 single point of a reference in our DFT code (1 atoms): 18 s on 8 vCPUs (AMD EPYC).", "r²SCAN single point, with a search for lower states, in our DFT code, 4 runs (80 to 81 atoms): 64 to 320 s each on 8 vCPUs (AMD EPYC, Intel Xeon).", "r²SCAN single point of a reference in our DFT code (1 atoms): 4 s on 8 vCPUs (AMD EPYC)."]}